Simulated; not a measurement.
{"formula": "PbHg2S2I2", "space_group": "P4/mbm", "property": "electric field gradients and quadrupole couplings", "method": {"name": "r²SCAN+rVV10", "program": "dft", "known_error": "These runs use's own PAW data, which differ from the ground state's."}, "notes": ["The gradients are for atoms at rest. Vzz is the tensor's principal value of largest size. A coupling is the size of eQVzz/h, for the isotope's tabulated quadrupole moment Q (Stone, IAEA, INDC(NDS)-0833, 2021). A site's number counts its element's sites in the structure's order.", "Spin–orbit coupling is left out, which can move the gradients at and beside Pb, Hg and I. In our tests it moved some heavy elements' by next to nothing, and Bi's in Bi₂Se₃ by over half.", "We haven't compared a gradient at Pb and Hg with measurement, so the known error doesn't cover it.", "The remaining notes are on the crystal's structure and ground state.", "Without spin–orbit coupling, the gap in r²SCAN+rVV10 of a compound of Pb, Bi or Po can be far wider than the real one, as it is in PbTe and Bi₂Te₃.", "With spin–orbit coupling a gap in r²SCAN+rVV10 is usually too narrow, so it needn't be nearer the real one than the gap without."], "caution": "Some of these results are doubtful; see the notes after them.", "structure": {"cell": {"a": 13.591, "c": 4.593}, "sites": [["Pb", "4g", 0.1339, 0.6339, 0], ["Hg", "8j", 0.0873, 0.1677, 0.5], ["S", "8j", 0.0743, 0.7627, 0.5], ["I", "2a", 0, 0, 0], ["I", "2c", 0, 0.5, 0.5], ["I", "4g", 0.3086, 0.8086, 0]], "relaxed_in": "r²SCAN+rVV10", "starting_structure": "a calculated one from the Materials Project"}, "values": {"sites": {"Pb": {"Vzz_1e21_V_per_m2": -10.2, "asymmetry": 0.0}, "Hg": {"Vzz_1e21_V_per_m2": -56.9, "asymmetry": 0.05, "Vzz_axis": "at right angles to c (towards a neighbouring S)", "isotope": "201Hg", "quadrupole_coupling_size_MHz": 532, "highest_NQR_line_MHz": 266}, "S": {"Vzz_1e21_V_per_m2": -11.3, "asymmetry": 0.51, "isotope": "33S", "quadrupole_coupling_size_MHz": 19.0, "highest_NQR_line_MHz": 9.92}, "I1": {"Vzz_1e21_V_per_m2": 3.85, "asymmetry": 0.0, "isotope": "127I", "quadrupole_coupling_size_MHz": 64.0, "highest_NQR_line_MHz": 19.2}, "I2": {"Vzz_1e21_V_per_m2": -25.5, "asymmetry": 0.03, "isotope": "127I", "quadrupole_coupling_size_MHz": 424, "highest_NQR_line_MHz": 127}, "I3": {"Vzz_1e21_V_per_m2": -2.94, "asymmetry": 0.94, "isotope": "127I", "quadrupole_coupling_size_MHz": 48.9, "highest_NQR_line_MHz": 13.1}}}, "ground_state": {"method": "r²SCAN+rVV10", "program": "dft", "energy_above_hull_meV_per_atom": 0, "magnetic_order": "none"}, "notes_on_the_results": {"notes": ["Among the atoms of Hg, Vzz lies along 4 different directions.", "Where the asymmetry is near 1, Vzz's sign and axis say little.", "The remaining notes are on the crystal's structure and ground state.", "The ground state's band edges weren't searched for again with spin–orbit coupling, so its gap with that may be too wide."]}, "run_times": {"this_property": ["r²SCAN+rVV10 single point with electric field gradients (28 atoms, 72 k-points): 42 s on 4 vCPUs (Intel Xeon)."]}}